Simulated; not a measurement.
{"formula": "Tl3Ac2NpSe6", "space_group": "C2/m", "property": "relaxed structure and formation energy", "method": {"name": "r²SCAN+rVV10", "program": "dft", "known_error": "On compounds of Pa to Cm in our tests, with or without rVV10, it missed over 50 measured formation enthalpies by 0.07 to 0.08 eV per atom and 147 volumes by 2.2% on average."}, "notes": ["A learned potential took the relaxation's first steps, and DFT finished it. No distortion of lower symmetry was looked for, except any that an order of spins or orbitals brings, so the crystal may be unstable against one.", "The values with spin–orbit coupling rest on a further run, with no atom moved and the spins started along c. All the others leave it out. With Pa to Cm we haven't tested the coupling's effect on the formation energy against measurement, and it can differ much between functionals and between programs.", "The hull is built from a list of measured and predicted phases of these elements, in the same method. Most of those were relaxed by a learned potential and then loosely by DFT, which in a few left the potential's cell as it was.", "In our tests the cohesive energies of Th to Cm missed by up to 1 eV per atom.", "Without spin–orbit coupling, which lowers free atoms of Tl, Pb, Bi and Po, the cohesive energy is too high.", "A label such as Tl1 counts that element's sites, in the structure's order.", "The formation energy is relative to hcp Tl, fcc Ac, α-Np and trigonal Se.", "Our list of phases has no other structure of this formula, so none was compared.", "A partly filled 5f shell has several states in r²SCAN, and a calculation can end in one that is up to 0.1 eV per atom above the lowest, with another gap and another ranking of the magnetic orders.", "The moments on neptunium are the spins alone, without the orbital moment, which opposes the spin and is usually as large or larger. The real moments on neptunium, and their order, may be quite different, or they may vanish.", "Actinium and neptunium have no stable isotopes, so this crystal is radioactive.", "With spin–orbit coupling a gap in r²SCAN+rVV10 is usually too narrow, so it needn't be nearer the real one than the gap without.", "r²SCAN+rVV10 can choose the wrong magnetic order, or give one to a crystal that really has none."], "caution": "Some of these results are doubtful; see the notes after them.", "structure": {"cell": {"a": 7.718, "b": 13.356, "c": 8.006, "beta": 108.71}, "sites": [["Tl", "2a", 0, 0, 0], ["Tl", "4g", 0, 0.3325, 0], ["Ac", "4h", 0, 0.1666, 0.5], ["Np", "2d", 0, 0.5, 0.5], ["Se", "4i", 0.2535, 0, 0.7199], ["Se", "8j", 0.232, 0.3402, 0.7163]], "relaxed_in": "r²SCAN+rVV10", "before_relaxation": {"source": "a calculated one from the Alexandria database", "space_group": "C2/m", "cell": {"a": 7.755, "b": 13.42, "c": 8.113, "beta": 108.57}, "sites": [["Tl", "2a", 0, 0, 0], ["Tl", "4g", 0, 0.3333, 0], ["Ac", "4h", 0, 0.1666, 0.5], ["Np", "2d", 0, 0.5, 0.5], ["Se", "4i", 0.2543, 0, 0.7158], ["Se", "8j", 0.2297, 0.3413, 0.7125]]}}, "values": {"formation_energy_eV_per_atom": -1.543, "energy_above_hull_meV_per_atom": 25, "cohesive_energy_eV_per_atom": 4.53, "band_gap_eV": 1.7, "gap_is_direct": false, "least_direct_gap_eV": 1.76, "density_g_per_cm3": 7.55, "volume_Å3_per_atom": 32.57, "magnetic_order": "antiferromagnetic", "kind_of_order_is_decided_in_this_method": true, "net_moment_μB_per_formula_unit": 0.0, "formation_energy_with_spin_orbit_eV_per_atom": -1.488, "band_gap_with_spin_orbit_eV": 1.45, "dimensions_of_bonding": 3, "is_polar": false, "nearest_neighbours_Å": {"Np–Se": 2.96, "Ac–Se": 3.1, "Tl–Se": 3.3}, "neighbours": {"Tl1": "6 Se (4 at 3.31 and 2 at 3.42 Å) [TlSe₆ octahedron, angles 80 to 100°]", "Tl2": "6 Se (2 at 3.30, 2 at 3.31 and 2 at 3.43 Å) [TlSe₆ octahedron, angles 80 to 98°]", "Ac": "6 Se (4 at 3.10 and 2 at 3.11 Å) [AcSe₆ octahedron, angles 83 to 95°]", "Np": "6 Se (4 at 2.96 and 2 at 2.98 Å) [NpSe₆ octahedron]", "Se1": "1 Np at 2.98 Å, 2 Ac at 3.11 Å and 3 Tl (2 at 3.30 and 1 at 3.42 Å)", "Se2": "1 Np at 2.96 Å, 2 Ac at 3.10 Å and 3 Tl (2 at 3.31 and 1 at 3.43 Å)"}, "lowest_mixture_of_other_formulas": [{"formula": "TlAc5Se8", "space_group": "I-4", "share_of_atoms": 0.467, "formation_energy_eV_per_atom": -2.203, "structure_is_by_analogy": true}, {"formula": "TlNpSe2", "space_group": "R-3m", "share_of_atoms": 0.333, "formation_energy_eV_per_atom": -1.367, "structure_is_from": "OQMD"}, {"formula": "Tl2Se", "space_group": "P3", "share_of_atoms": 0.2, "formation_energy_eV_per_atom": -0.424, "structure_is_by_analogy": true}], "energy_above_that_mixture_meV_per_atom": 25}, "notes_on_the_results": {"notes": ["Through its 6 Se, each Tl shares edges with 6 Tl, 4 Ac and 2 Np, and corners with 4 Ac and 2 Np. Through its 6 Se, Ac shares edges with 6 Tl, 3 Ac and 3 Np, and corners with 6 Tl. Through its 6 Se, Np shares edges with 6 Tl and 6 Ac, and corners with 6 Tl.", "The spins lie 7.7 Å or more apart and hardly couple, so they would be paramagnetic at all but the lowest temperatures.", "Its gap is called direct or indirect in the zone of the magnetic cell, which is twice as large as the crystal's primitive cell and folds its bands. r²SCAN puts the filled 5f levels of neptunium too high and the empty ones too low, so the real gap may be much wider than r²SCAN's.", "Its band edges weren't searched for again with spin–orbit coupling, so its gap with that may be too wide."]}, "run_times": {"relaxation_and_ground_state": ["The learned potential PET-OMat, first guess at the structure, which DFT may not use (12 atoms): 8 s on 4 vCPUs (AMD EPYC).", "r²SCAN+rVV10 single point, 6 runs (12 atoms, spin-polarised): from 1.8 min (24 k-points, light settings) to 2.7 min (3×3×3 k-mesh) on 4 vCPUs (Intel Xeon), summing to 14 min.", "r²SCAN+rVV10 single point, 5 runs (24 atoms, spin-polarised, light settings): from 38 s to 61 s (both of those: 12 k-points) on 16 vCPUs (Intel Xeon), summing to 4.1 min.", "r²SCAN+rVV10 relaxation, 5 runs (spin-polarised): from 3.1 min (12 atoms, 128 k-points, 2 steps) to 7.0 min (24 atoms, 64 k-points, 2 steps) on 16 vCPUs (Intel Xeon), summing to 24 min.", "r²SCAN+rVV10 single point with band energies, 4 runs (24 atoms, spin-polarised): from 2.4 min (12 k-points, bands at 12 k-points) to 7.6 min (64 k-points, bands at 66 k-points) on 16 vCPUs (Intel Xeon), summing to 20 min.", "r²SCAN+rVV10+SOC single point with band energies (24 atoms, 12 k-points, bands at 12 k-points): 34 min on 16 vCPUs (Intel Xeon).", "Together these used 23 vCPU-hours."]}}